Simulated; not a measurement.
{"formula": "Sc6NiSn2", "space_group": "P-62m", "property": "optical response and colour of a metal", "method": {"name": "r²SCAN", "program": "dft", "known_error": "In our tests on 21 metals, its reflectance near 633 nm missed the measured one by 4 percentage points in the median, but by 19 to 28 in copper, TiN and AuAl₂, and in an earlier test by 38 in VN."}, "notes": ["The spectrum is that of independent particles, without local fields or spin–orbit coupling. The free electrons' damping isn't calculated, but taken as 0.1 eV. The transitions between bands are smeared by 0.1 eV, and their lifetimes, which would smooth peaks and dips, are left out.", "A reflectance is a flat surface's at normal incidence, and the colour is that of its mirror reflection in daylight. They and ε are means over polarisations. The film is free-standing and has that mean ε, and the sunlight is AM1.5G. The sphere is far smaller than the wavelength, and a value for a range is a mean over photon energy. The dip is the lowest clear local minimum from 390 to 750 nm, and its place is only rough.", "The lowest plasmon is taken as the first energy at which ε₁ rises through zero with an ε₂ under 2, or under 5 if that zero is sharp. The strongest peak of energy loss can lie far higher. Over 8 eV ε₁ often grazes zero, so the plasmon can be many eV wide, and another zero could have counted. Its energy hasn't been tested against measurement.", "The remaining notes are on the crystal's structure and ground state.", "r²SCAN can give a metal moments that are too large, or that the real one lacks, and can choose the wrong order."], "caution": "Some of these results are doubtful; see the notes after them.", "values": {"unscreened_plasma_energy_of_free_electrons_eV": 3.1, "least_unscreened_plasma_energy_over_polarisations_eV": 1.48, "polarisation_of_plasmon_and_onset": "along c", "lowest_plasmon_eV": 14.11, "interband_onset_eV": null, "reflectance_percent": {"450 nm": 42, "550 nm": 44, "633 nm": 38, "650 nm": 40}, "permittivity_at_633_nm": {"ε1": 3.4, "ε2": 10}, "dip_in_reflectance": {"wavelength_nm": 620, "reflectance_percent": 38}, "interband_ε2": {"0.5 eV": 36, "0.75 eV": 21, "1 eV": 26, "1.25 eV": 23, "1.5 eV": 17, "2 eV": 10, "3 eV": 12, "5 eV": 7.6}, "colour_CIELAB": {"L*": 71, "a*": -6, "b*": 0, "C*": 6}, "sunlight_absorbed_by_an_opaque_piece_percent": 50, "daylight_through_a_10_nm_film_percent": 32, "width_of_hyperbolic_range_eV": 0.0, "absorption_of_a_small_sphere_in_water_um2_per_um3": {"400 to 700 nm": 17, "700 to 1350 nm": 6.7}, "mean_interband_ε2_from_800_to_2500_nm": 23}, "structure": {"cell": {"a": 7.977, "c": 3.597}, "sites": [["Sc", "3f", 0.3949, 0, 0], ["Sc", "3g", 0.7622, 0, 0.5], ["Ni", "1a", 0, 0, 0], ["Sn", "2d", "1/3", "2/3", 0.5]], "relaxed_in": "r²SCAN", "starting_structure": "a calculated one from the Alexandria database"}, "ground_state": {"method": "r²SCAN", "program": "dft", "energy_above_hull_meV_per_atom": 15, "magnetic_order": "ferromagnetic"}, "notes_on_the_results": {"notes": ["The free electrons' plasma energy is 3.10 eV (1.5 across c and 4.9 along c). The plasmon is given for light polarised along c, where the crystal conducts best. That polarisation's ε₁ first rises through zero at 1.87 eV, but with an ε₂ of 8.6 that is too damped to count as a plasmon. The lowest zero that is sharp, or has little loss, is the plasmon at 14.11 eV.", "Up to 8 eV, the mean ε₂ of the transitions between bands has a local peak of 15 at 2.4 eV. For light polarised along c, the ε₂ of the transitions between bands is already over 1 at 0.3 eV, the lowest energy that is looked at, so no onset is given. A clear window, in which it stays under 1 just above the plasmon, is looked for only where the plasmon lies under 5 eV.", "Between 0.5 and 5 eV, a small sphere of it in water absorbs with its most prominent peak at 1.86 eV, where its cross-section for each volume is 15 μm² per μm³ and ε is −0.31 + 8.5i for the polarisation that absorbs most. By 5 eV that cross-section has risen further, to 59. The sphere's plasmon needs ε₁ near −3.5 and a small ε₂.", "From 0.3 eV, the lowest energy that is looked at, to 1.87 eV, ε₁ is negative for one polarisation and positive for another, and that is the widest of several such stretches. But to count as hyperbolic it has to be larger in size than ε₂ in both, and no such range is 0.05 eV wide. Within that stretch it comes nearest at 0.81 eV, where ε is 15 + 20i across c and −20 + 28i along c.", "These are the figures of the magnetic order that is given, and can change much with that order. The plasma energy and colour can be far off if the moments are false. Its free electrons move almost only along one direction. Such a metal often opens a gap by a Peierls distortion, which needs a larger cell or less symmetry than the relaxation allows."]}, "run_times": {"this_property": ["r²SCAN single point with independent-particle optics (9 atoms, 504 k-points, 154 bands, k·p interpolation between the k-points, spin-polarised): 5.1 min on 4 vCPUs (AMD EPYC)."]}}